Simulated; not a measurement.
{"formula": "HoAgSe2", "space_group": "I4_1md", "property": "electronic permittivity and Born charges", "method": {"name": "HSE06 perturbation theory, with the ions held, on the structure from r²SCAN", "program": "our DFT code", "known_error": "In our tests of HSE06 on 19 crystals without moments, the electronic permittivity was typically 2% from the measured one, and at worst 35% too low, but no tested crystal had 4f in the core."}, "notes": ["The indices and the reflectance, at normal incidence, hold well below the gap and above the vibrations, and the polarisability is by Clausius and Mossotti's relation. A single permittivity is a mean over directions, and the single index and the reflectance follow from the mean electronic permittivity. The principal indices are listed lowest first, and the birefringence is their spread.", "Tensors have x along a and y in the plane of a and b, and a Born tensor is that of the atom at its site's listed position, with a row for each direction of the field. An element's sites are numbered in the structure's order.", "The structure's stability wasn't tested in HSE06.", "The remaining notes are on the crystal's structure and ground state.", "A real form can lie above another if it is made at high pressure or temperature. DFT can also misrank two forms, as r²SCAN puts rutile above anatase, and hcp Co above bcc.", "Ho is calculated as trivalent, with its 4f electrons held in the core, so their moment and levels are left out. Its PAW file is pslibrary's, regenerated with an added f projector that was set by agreement with VASP.", "r²SCAN puts Cu's and Ag's filled d levels too high, so such a compound's gap is typically 0.6 to 1.1 eV too narrow, and can close."], "caution": "Some of these results are doubtful; see the notes after them.", "values": {"electronic_permittivity": 7.45, "refractive_index": 2.73, "principal_refractive_indices": [2.634, 2.775, 2.775], "birefringence": 0.141, "reflectance_below_the_gap": 0.215, "electronic_polarisability_Å3_per_formula_unit": 15.9, "electronic_permittivity_tensor": [[7.7, 0, 0], [0, 7.7, 0], [0, 0, 6.94]], "born_charges_e": [{"site": "Ag", "mean": 1.41, "tensor": [[1.52, 0, 0], [0, 1.56, 0], [0, 0, 1.17]]}, {"site": "Ho", "mean": 4.2, "tensor": [[4.34, 0, 0], [0, 4.33, 0], [0, 0, 3.92]]}, {"site": "Se1", "mean": -2.77, "tensor": [[-3.73, 0, 0], [0, -1.99, 0], [0, 0, -2.6]]}, {"site": "Se2", "mean": -2.84, "tensor": [[-2.04, 0, 0], [0, -3.98, 0], [0, 0, -2.48]]}]}, "structure": {"cell": {"a": 5.634, "c": 12.289}, "sites": [["Ag", "4a", 0, 0, 0], ["Ho", "4a", 0, 0, 0.4646], ["Se", "4a", 0, 0, 0.2311], ["Se", "4a", 0, 0, 0.6946]], "relaxed_in": "r²SCAN", "starting_structure": "a calculated one from the Materials Project"}, "ground_state": {"method": "r²SCAN", "program": "our DFT code", "energy_above_hull_meV_per_atom": 35, "magnetic_order_without_4f_moments": "none"}, "notes_on_the_results": {"notes": ["The field's first k-mesh was too coarse, so HSE06's response is from a finer one.", "Where the gap without exact exchange is narrow or closed, as it is here, HSE06's electronic permittivity can be far off.", "The remaining notes are on the crystal's structure and ground state.", "The crystal lies 35 meV per atom above another structure of this formula, one built by analogy with a form of HoAgTe₂, in space group P-42_1m."]}, "run_times": {"this_property": ["Our DFT code, HSE06 single point (8 atoms, 32 k-points): 45 s on 16 vCPUs (Intel Xeon).", "Our DFT code, HSE06 DFPT permittivity and Born charges with their ground state (8 atoms, 32 k-points): 3.6 min on 16 vCPUs (AMD EPYC).", "Our DFT code, HSE06 DFPT permittivity and Born charges with their ground state (8 atoms, 5×5×5 k-mesh, 10×10×10 k-mesh for the field's response in a reduced basis, 3×3×3 k-mesh for the exact exchange in that response): 14 min on 32 vCPUs (Intel Xeon).", "Our DFT code, r²SCAN DFPT permittivity and Born charges with their ground state, 2 runs (8 atoms): 2.5 min (32 k-points) and 10 min (75 k-points, 144-point k-mesh for the field's response in a reduced basis) on 4 vCPUs (Intel Xeon).", "Our DFT code, r²SCAN DFPT permittivity and Born charges with their ground state (8 atoms, 288 k-points, 1,152-point k-mesh for the field's response in a reduced basis): 2.0 min on 16 vCPUs (AMD EPYC).", "Together these used 9.7 vCPU-hours."]}}